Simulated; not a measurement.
{"series": "The ions of OsBrₙ, in the gas", "what_changes": "the number of Br ligands, n", "about": "These values are gathered from the members' own records, and the series may have further members that aren't given here. A pair of members is compared in the methods that have both. The methods disagree on it if two put it in opposite orders, each by more than any stated margin, and it's otherwise too close to tell if one is within that margin. Signs are counted likewise. A percentage is null where the mean size is within the margin. Agreement between methods doesn't show that they're right.", "quantities": [{"quantity": "the vertical ionisation energy, in eV", "methods_and_checks": ["Single points in PySCF, in a triple-zeta basis with diffuse functions (quadruple zeta for CCSD(T)), on ωB97X-D3(BJ) structures, with a shared spin–orbit shift and, unless the value is vertical, zero-point energy. A member may never have been made. The check that follows covers only the members that are marked as within it. On 24 measured vertical ionisation energies of transition metals' compounds (d⁰ and d¹⁰ halides and oxides, metallocenes and two carbonyls), ωB97M-V is off by a mean of 0.22 eV (2.3%), which passes the limit of 5% that was set beforehand, as do its trends."], "members": [{"member": "OsBr", "note": "The spin–orbit shift, which is only rough for a transition metal's ions, is 0.30 eV for this value.", "ωB97M-V": 8.47, "PBE0-D3(BJ)": 8.32, "r²SCAN-D4": 8.46, "B2GP-PLYP-D3(BJ)": 8.43, "CCSD(T)": 8.41}, {"member": "OsBr2", "ωB97M-V": 9.34, "PBE0-D3(BJ)": 8.81, "r²SCAN-D4": 8.54, "B2GP-PLYP-D3(BJ)": 9.01, "CCSD(T)": 9.02}, {"member": "OsBr3", "ωB97M-V": 9.05, "PBE0-D3(BJ)": 8.73, "r²SCAN-D4": 8.64, "B2GP-PLYP-D3(BJ)": 8.75, "CCSD(T)": 8.87}, {"member": "OsBr4", "note": "The methods disagree on the spin of OsBr4: the quintet is lower in PBE0-D3(BJ) and r²SCAN-D4, by up to 0.02 eV. The relaxed OsBr4 is taken as the singlet in every method.", "ωB97M-V": 8.93, "PBE0-D3(BJ)": 8.61, "r²SCAN-D4": 8.37, "B2GP-PLYP-D3(BJ)": 8.44, "CCSD(T)": 8.69}], "agreement": {"margin": 0.05, "all methods": {"on_each_member's_sign": {"agree": 4, "disagree": 0}, "on_each_pair's_order": {"agree": 4, "disagree": 2}}, "PBE0-D3(BJ) against ωB97M-V": {"on_each_member's_sign": {"agree": 4, "disagree": 0}, "on_each_pair's_order": {"agree": 6, "disagree": 0}, "mean_difference": -0.33, "mean_absolute_difference_as_percent_of_the_mean_size": 3.7, "mean_absolute_difference_in_changes_between_members_as_percent_of_their_mean_size": 41.8}, "r²SCAN-D4 against ωB97M-V": {"on_each_member's_sign": {"agree": 4, "disagree": 0}, "on_each_pair's_order": {"agree": 4, "disagree": 2}, "mean_difference": -0.445, "mean_absolute_difference_as_percent_of_the_mean_size": 5.0, "mean_absolute_difference_in_changes_between_members_as_percent_of_their_mean_size": 92.3}, "B2GP-PLYP-D3(BJ) against ωB97M-V": {"on_each_member's_sign": {"agree": 4, "disagree": 0}, "on_each_pair's_order": {"agree": 5, "disagree": 0, "too_close_to_tell": 1}, "mean_difference": -0.29, "mean_absolute_difference_as_percent_of_the_mean_size": 3.2, "mean_absolute_difference_in_changes_between_members_as_percent_of_their_mean_size": 50.5}, "CCSD(T) against ωB97M-V": {"on_each_member's_sign": {"agree": 4, "disagree": 0}, "on_each_pair's_order": {"agree": 6, "disagree": 0}, "mean_difference": -0.2, "mean_absolute_difference_as_percent_of_the_mean_size": 2.2, "mean_absolute_difference_in_changes_between_members_as_percent_of_their_mean_size": 30.8}}}, {"quantity": "the adiabatic ionisation energy, in eV", "methods_and_checks": ["Single points in PySCF, in a triple-zeta basis with diffuse functions (quadruple zeta for CCSD(T)), on ωB97X-D3(BJ) structures, with a shared spin–orbit shift and, unless the value is vertical, zero-point energy. A member may never have been made. Each ion has the lowest form that any start reached. Other isomers weren't searched for, and may lie lower. The check that follows covers only the members that are marked as within it. On 23 measured adiabatic ionisation energies of transition metals' compounds (small oxides, carbonyls, Cp compounds and three monofluorides), ωB97M-V is off by a mean of 0.22 eV (2.9%), which passes the limit of 5% that was set beforehand, as do its trends."], "members": [{"member": "OsBr", "note": "The spin–orbit shift, which is only rough for a transition metal's ions, is 0.30 eV for this value.", "ωB97M-V": 8.47, "PBE0-D3(BJ)": 8.32, "r²SCAN-D4": 8.45, "B2GP-PLYP-D3(BJ)": 8.42, "CCSD(T)": 8.42}, {"member": "OsBr2", "ωB97M-V": 9.27, "PBE0-D3(BJ)": 8.79, "r²SCAN-D4": 8.52, "B2GP-PLYP-D3(BJ)": 8.98, "CCSD(T)": 9.01}, {"member": "OsBr3", "ωB97M-V": 8.61, "PBE0-D3(BJ)": 8.37, "r²SCAN-D4": 8.2, "B2GP-PLYP-D3(BJ)": 8.21, "CCSD(T)": 8.44}, {"member": "OsBr4", "note": "The methods disagree on the spin of OsBr4: the quintet is lower in PBE0-D3(BJ) and r²SCAN-D4, by up to 0.02 eV. The relaxed OsBr4 is taken as the singlet in every method.", "ωB97M-V": 8.89, "PBE0-D3(BJ)": 8.58, "r²SCAN-D4": 8.37, "B2GP-PLYP-D3(BJ)": 8.46, "CCSD(T)": 8.72}], "agreement": {"margin": 0.05, "all methods": {"on_each_member's_sign": {"agree": 4, "disagree": 0}, "on_each_pair's_order": {"agree": 4, "disagree": 2}}, "PBE0-D3(BJ) against ωB97M-V": {"on_each_member's_sign": {"agree": 4, "disagree": 0}, "on_each_pair's_order": {"agree": 5, "disagree": 0, "too_close_to_tell": 1}, "mean_difference": -0.295, "mean_absolute_difference_as_percent_of_the_mean_size": 3.3, "mean_absolute_difference_in_changes_between_members_as_percent_of_their_mean_size": 39.6}, "r²SCAN-D4 against ωB97M-V": {"on_each_member's_sign": {"agree": 4, "disagree": 0}, "on_each_pair's_order": {"agree": 4, "disagree": 2}, "mean_difference": -0.425, "mean_absolute_difference_as_percent_of_the_mean_size": 4.8, "mean_absolute_difference_in_changes_between_members_as_percent_of_their_mean_size": 85.8}, "B2GP-PLYP-D3(BJ) against ωB97M-V": {"on_each_member's_sign": {"agree": 4, "disagree": 0}, "on_each_pair's_order": {"agree": 4, "disagree": 1, "too_close_to_tell": 1}, "mean_difference": -0.292, "mean_absolute_difference_as_percent_of_the_mean_size": 3.3, "mean_absolute_difference_in_changes_between_members_as_percent_of_their_mean_size": 46.6}, "CCSD(T) against ωB97M-V": {"on_each_member's_sign": {"agree": 4, "disagree": 0}, "on_each_pair's_order": {"agree": 5, "disagree": 0, "too_close_to_tell": 1}, "mean_difference": -0.163, "mean_absolute_difference_as_percent_of_the_mean_size": 1.8, "mean_absolute_difference_in_changes_between_members_as_percent_of_their_mean_size": 23.5}}}, {"quantity": "the adiabatic electron affinity, in eV", "methods_and_checks": ["Single points in PySCF, in a triple-zeta basis with diffuse functions (quadruple zeta for CCSD(T)), on ωB97X-D3(BJ) structures, with a shared spin–orbit shift and, unless the value is vertical, zero-point energy. A member may never have been made. Each ion has the lowest form that any start reached. Other isomers weren't searched for, and may lie lower. The check that follows covers only the members that are marked as within it. On 36 measured adiabatic electron affinities of transition metals' compounds (mostly oxides and carbonyls, with only two halides), ωB97M-V is off by a mean of 0.20 eV (9.8%), which passes the limit of 12% that was set beforehand, as do its trends."], "members": [{"member": "OsBr", "note": "The spin–orbit shift, which is only rough for a transition metal's ions, is 0.30 eV for this value.", "ωB97M-V": 1.78, "PBE0-D3(BJ)": 1.8, "r²SCAN-D4": 1.84, "B2GP-PLYP-D3(BJ)": 1.81, "CCSD(T)": 1.97}, {"member": "OsBr2", "note": "In r²SCAN-D4 the adiabatic affinity is above the vertical detachment energy, by up to 0.14 eV in electronic energy, which a method's own lowest structures and states couldn't give. These are single points on ωB97X-D3(BJ)'s, so at least one of the two values is poor there.", "ωB97M-V": 2.79, "PBE0-D3(BJ)": 2.78, "r²SCAN-D4": 2.98, "B2GP-PLYP-D3(BJ)": 2.85, "CCSD(T)": 2.85}, {"member": "OsBr3", "ωB97M-V": 3.24, "PBE0-D3(BJ)": 2.99, "r²SCAN-D4": 2.82, "B2GP-PLYP-D3(BJ)": 2.98, "CCSD(T)": 3.17}, {"member": "OsBr4", "note": "The methods disagree on the spin of OsBr4: the quintet is lower in PBE0-D3(BJ) and r²SCAN-D4, by up to 0.02 eV. The relaxed OsBr4 is taken as the singlet in every method.", "ωB97M-V": 3.8, "PBE0-D3(BJ)": 3.51, "r²SCAN-D4": 3.4, "B2GP-PLYP-D3(BJ)": 3.35, "CCSD(T)": 3.69}], "agreement": {"margin": 0.05, "all methods": {"on_each_member's_sign": {"agree": 4, "disagree": 0}, "on_each_pair's_order": {"agree": 5, "disagree": 1}}, "PBE0-D3(BJ) against ωB97M-V": {"on_each_member's_sign": {"agree": 4, "disagree": 0}, "on_each_pair's_order": {"agree": 6, "disagree": 0}, "mean_difference": -0.133, "mean_absolute_difference_as_percent_of_the_mean_size": 4.9, "mean_absolute_difference_in_changes_between_members_as_percent_of_their_mean_size": 18.0}, "r²SCAN-D4 against ωB97M-V": {"on_each_member's_sign": {"agree": 4, "disagree": 0}, "on_each_pair's_order": {"agree": 5, "disagree": 1}, "mean_difference": -0.143, "mean_absolute_difference_as_percent_of_the_mean_size": 9.2, "mean_absolute_difference_in_changes_between_members_as_percent_of_their_mean_size": 35.2}, "B2GP-PLYP-D3(BJ) against ωB97M-V": {"on_each_member's_sign": {"agree": 4, "disagree": 0}, "on_each_pair's_order": {"agree": 6, "disagree": 0}, "mean_difference": -0.155, "mean_absolute_difference_as_percent_of_the_mean_size": 6.9, "mean_absolute_difference_in_changes_between_members_as_percent_of_their_mean_size": 28.0}, "CCSD(T) against ωB97M-V": {"on_each_member's_sign": {"agree": 4, "disagree": 0}, "on_each_pair's_order": {"agree": 6, "disagree": 0}, "mean_difference": 0.0175, "mean_absolute_difference_as_percent_of_the_mean_size": 3.7, "mean_absolute_difference_in_changes_between_members_as_percent_of_their_mean_size": 15.8}}}, {"quantity": "the peak of the total cross section for ionisation by electrons, in Å²", "methods_and_checks": ["The binary-encounter-Bethe (BEB) model, on PySCF's Hartree–Fock orbitals with its threshold moved to DFT's ionisation energy, or on G₀W₀'s levels from ωB97X-D3(BJ). Both have core potentials beyond Ne. On 1 measured peak cross section of a transition metal's compound, BEB on Hartree–Fock's levels is off by 0.30 Å² (2.0%), but that is too few to judge."], "members": [{"member": "OsBr", "BEB on Hartree–Fock's levels": 10.1, "BEB on G₀W₀'s levels": 12.1}, {"member": "OsBr2", "BEB on Hartree–Fock's levels": 12.4, "BEB on G₀W₀'s levels": 14.4}, {"member": "OsBr3", "BEB on Hartree–Fock's levels": 15.9, "BEB on G₀W₀'s levels": 18.8}, {"member": "OsBr4", "note": "The methods disagree on the spin of OsBr4: the quintet is lower in PBE0-D3(BJ) and r²SCAN-D4, by up to 0.02 eV. The relaxed OsBr4 is taken as the singlet in every method.", "BEB on Hartree–Fock's levels": 20.0, "BEB on G₀W₀'s levels": 23.3}], "agreement": {"BEB on G₀W₀'s levels against BEB on Hartree–Fock's levels": {"on_each_member's_sign": {"agree": 4, "disagree": 0}, "on_each_pair's_order": {"agree": 6, "disagree": 0}, "mean_difference": 2.55, "mean_absolute_difference_as_percent_of_the_mean_size": 17.5, "mean_absolute_difference_in_changes_between_members_as_percent_of_their_mean_size": 14.5}}}, {"quantity": "the mean static electronic polarisability, in Å³", "methods_and_checks": ["ωB97M-V without its VV10 term, in PySCF, with all electrons in x2c-TZVPPall and diffuse functions. The polarisability is the electronic part alone, from the dipole in small static fields. The check that follows covers only the members that are marked as within it. On 16 measured polarisabilities (of hydrides, halides, three metallocenes and OsO4), ωB97M-V is off by a mean of 0.31 Å³ (3.6%), which passes the limit of 6% that was set beforehand, as do its trends."], "members": [{"member": "OsBr", "note": "It has no value, since the dipole didn't change linearly with the field."}, {"member": "OsBr2", "ωB97M-V": 12.9}, {"member": "OsBr3", "ωB97M-V": 16.4}, {"member": "OsBr4", "note": "The methods disagree on the spin of OsBr4: the quintet is lower in PBE0-D3(BJ) and r²SCAN-D4, by up to 0.02 eV. The relaxed OsBr4 is taken as the singlet in every method.", "ωB97M-V": 20.7}]}]}